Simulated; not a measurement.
{"formula": "La3RuAl3Si2", "space_group": "P-62m", "property": "Bader charges", "method": {"name": "r²SCAN, with Bader's analysis of the density", "program": "our DFT code", "known_error": "In our tests on over 100 crystals, our DFT code's and VASP's mean charges of an element differed by 0.01 e in the median, and by about 0.3 e at most, in perchlorates, where our DFT code's match a calculation with all the electrons."}, "notes": ["A Bader charge is not an oxidation state: in a salt it's usually smaller, and in an alloy it also counts how the atoms share the space.", "Our own script averages the atoms' charges, and gives any maximum of the density on a bond between two like atoms of a non-metal or metalloid to those atoms.", "Electrons between the atoms, as in an electride, count as an atom's unless the density has a maximum there."], "structure": {"cell": {"a": 7.182, "c": 4.451}, "sites": [["La", "3f", 0.4093, 0, 0], ["Ru", "1a", 0, 0, 0], ["Al", "3g", 0.7785, 0, 0.5], ["Si", "2d", "1/3", "2/3", 0.5]], "relaxed_in": "r²SCAN", "starting_structure": "a calculated one from the Alexandria database"}, "values": {"mean_charges_e": {"La": 1.34, "Ru": -2.55, "Al": 0.73, "Si": -1.82}, "mean_basin_volumes_Å3": {"La": 22.2, "Ru": 29.9, "Al": 14.7, "Si": 29.1}}, "ground_state": {"method": "r²SCAN", "program": "our DFT code", "energy_above_hull_meV_per_atom": 58, "magnetic_order": "none"}, "run_times": {"this_property": ["Our DFT code, r²SCAN single point with Bader charges (9 atoms, 539 k-points): 38 s on 4 vCPUs (AMD EPYC)."]}}